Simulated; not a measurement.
{"formula": "Rb2PdI6", "space_group": "Fm-3m", "property": "Raman spectrum", "method": {"name": "harmonic modes at Γ, from force constants by displacements in r²SCAN+rVV10", "program": "The DFT code, with our own scripts for the modes and their symmetries", "known_error": "In our tests on 8 metals, half of 23 measured Raman lines were met within 2.1%, but three were 13 to 15% off."}, "notes": ["Only a few kinds of bond are examined in naming a mode's motion, so it may also stretch others.", "The lines' areas aren't calculated.", "The k-points can move a metal's low modes far: in our tests a denser mesh raised one by half in one metal, and made a large imaginary one real in another.", "The values leave out spin–orbit coupling."], "caution": "Some of these results are doubtful; see the notes after them.", "values": {"lines_allowed_by_symmetry": 4, "strongest_line_cm-1": null, "strongest_line_percent_of_area": null, "strongest_line_efficiency_1e-9_per_cm_per_sr": null, "total_efficiency_1e-9_per_cm_per_sr": null, "lines": [{"frequency_cm-1": 47, "symmetry": "T2g", "kinetic_energy_and_motion": "Rb 87%"}, {"frequency_cm-1": 78, "symmetry": "T2g", "kinetic_energy_and_motion": "I 87%; bends PdI₆ groups"}, {"frequency_cm-1": 113, "symmetry": "Eg", "kinetic_energy_and_motion": "I 100%; stretches Pd–I antisymmetrically"}, {"frequency_cm-1": 139, "symmetry": "A1g", "kinetic_energy_and_motion": "I 100%; stretches Pd–I symmetrically"}], "optical_modes_by_where_symmetry_allows_them": {"Raman": "A1g + Eg + 2T2g", "infrared": "3T1u", "neither Raman nor infrared": "T1g + T2u"}}, "structure": {"cell": {"a": 11.13}, "sites": [["Rb", "8c", 0.25, 0.25, 0.25], ["Pd", "4a", 0, 0, 0], ["I", "24e", 0.2423, 0, 0]], "relaxed_in": "r²SCAN+rVV10", "starting_structure": "a measured one from the Crystallography Open Database"}, "ground_state": {"method": "r²SCAN+rVV10", "program": "dft", "energy_above_hull_meV_per_atom": 0, "magnetic_order": "none"}, "notes_on_the_results": {"notes": ["In r²SCAN+rVV10 the crystal has no gap, so any laser would be in resonance.", "The lowest frequency is too near zero to tell whether the crystal would distort, since for such a vibration a real one under 20 cm⁻¹ can't be told from an imaginary one.", "An imaginary mode, T1g at 16i cm⁻¹, isn't Raman-active, and so isn't among the lines.", "Its harmonic spectrum, by frozen waves, has a mode of 14i cm⁻¹ at Γ, so the crystal may distort at 0 K, and all of this is for the undistorted structure.", "The remaining notes are on the crystal's structure and ground state.", "The ground state's bands, in r²SCAN+rVV10, touch or overlap only slightly, and that functional can close a real gap.", "Spin–orbit coupling takes the ground state's density of states at the Fermi level from 0.16 to 0.08 per eV per atom."]}, "run_times": {"this_property": ["r²SCAN+rVV10 finite-difference Γ-point phonons with their ground state (9 atoms, 7×7×7 k-mesh): 4.8 min on 16 vCPUs (Intel Xeon)."]}}